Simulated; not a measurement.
{"material": "amorphous SiO₂/largely crystalline HfO₂ with an oxide layer of 50% Ge and 50% Tl", "family": "dipole layers between amorphous silica and largely crystalline hafnia", "design": {"dopant": "Tl", "codopant": "Ge", "share": 50}, "added_cations_1e14_per_cm2": {"Ge": 3.63, "Tl": 3.63}, "method": "Learned potentials made this structure. NEP89 quenched the two films, and PET-MAD relaxed them, and then, with every mass set to 25 u, melted the middle of the stack at 5000 K, held it at 3200 K for 4.5 ps, cooled it to 1400 K in 9 ps and then to 100 K, and relaxed it. r²SCAN at 500 eV (PAW, Γ point, dipole correction) then relaxed it for up to 12 steps, towards 0.12 eV/Å. Atoms tagged 0 stayed where the potentials put them, and those tagged 2 moved as one body. The undoped stacks' and crystalline oxides' values were calculated beforehand in the DFT code, with the same PAW files. A threshold shift is the vacuum step of a blank, which is the same stack with a layer of HfO₂, less this stack's.", "check_against_measurements": "This method missed its check: for six elements, differences between mean shifts were 0.32 V off, where 0.25 was allowed and predicting no change gives 0.44. That supports a large change's direction, and not its size. The other quantities are unchecked. No measured shift was compared for Ge. No measured shift was compared for Tl.", "limits": "There is no silicon channel, gate metal or fixed charge, and the layer was put at the interface by hand. The potentials have no explicit long-range electrostatics. PET-MAD's energies favour large dipoles more than r²SCAN's do, so it probably exaggerates differences between layers. The slab's free faces can set its gap. The melt's height is fixed by an assumed volume for each oxide, which the added thickness mostly repeats.", "note": "This is one small glass. Its step scatters from glass to glass by 0.6 to 1.2 V, depending on the layer, so only the mean of many is a prediction. A state's shares are as the DFT code divides it among the atoms, and another division would give other shares.", "zero_of_the_shifts": "The blank only adds HfO₂ to HfO₂, which should shift nothing, yet its vacuum step lies 0.26 ± 0.05 V from that of the stack with no layer, for an unknown cause. So the zero of these shifts is unsure by about that much, and those from the blank were mostly more negative than the measured ones.", "threshold_shift_of_all_cells_V": {"mean": -0.809, "standard_error": 0.084, "cells": 128, "mean_from_the_stack_with_no_layer": -0.544}, "r2SCAN": {"vacuum_step_hafnia_less_silica_eV": -1.402, "slab_gap_eV": 3.641, "highest_filled_state_shares": {"O": 0.75, "Si": 0.02, "Hf": 0.02, "Tl": 0.21, "Ge": 0.01}, "lowest_empty_state_shares": {"O": 0.38, "Si": 0.01, "Hf": 0.11, "Tl": 0.5, "Ge": 0.01}, "threshold_shift_V": -0.182, "largest_force_left_eV_per_angstrom": 0.078, "dopants": {"Ge": {"effective_coordination_number": 5.02, "oxygen_bond_angstrom": 1.85, "share_of_its_oxygens_on_Si": 0.05, "share_of_its_oxygens_on_Hf": 0.89}, "Tl": {"effective_coordination_number": 4.83, "oxygen_bond_angstrom": 2.807, "share_of_its_oxygens_on_Si": 0.39, "share_of_its_oxygens_on_Hf": 0.61}}, "Si_O_Si_bridges": 47, "oxygens_on_one_Si": 3, "O_O_bonds": 0}, "structure_from_the_learned_potentials": {"cell_angstrom": [10.5, 10.5, 29.0], "elements": "O O Si O O O O Si O O O Si O O O Si O Si Si O O O O O O O Si O Si Si O O O Si O O Si O Si O Si O O O O Si O O Si O Si O O O O Si O O Si O O Si Si O O Si Si O Si Si O O O Hf O Hf O Hf Hf Hf Hf Hf O O O O O Hf O O O O O O O Hf O Hf O Hf O Hf O O Hf O Hf O Hf O O O Hf O O O O Hf O O O O O Hf O Hf Hf O O O Hf O Hf O O O O Hf O Hf O O O O Tl Tl O Ge O Tl Ge Ge O O O O O O Tl Ge O O", "tags": "011101100111100111110100110110010101000001100110000011000111101100001101111222121222221211121211222122211122121111222122121211211211111122222121111111111111111111", "positions_angstrom": [[8.967, 6.445, 8.176], [9.407, 10.432, 12.51], [0.606, 3.245, 13.341], [4.773, 6.87, 9.709], [9.405, 0.626, 8.062], [8.385, 6.149, 12.402], [9.304, 4.819, 10.3], [9.169, 3.607, 6.307], [5.308, 5.463, 5.349], [4.405, 3.855, 11.717], [7.756, 8.6, 12.394], [7.338, 7.214, 11.739], [3.684, 8.384, 11.799], [7.286, 8.563, 7.94], [1.901, 3.538, 7.589], [0.301, 0.434, 11.919], [8.223, 0.255, 10.384], [2.086, 4.384, 8.948], [9.514, 10.442, 9.493], [2.726, 9.516, 9.67], [4.008, 9.13, 7.429], [3.711, 4.626, 9.023], [6.119, 5.39, 7.781], [0.86, 5.498, 8.85], [6.1, 9.912, 10.953], [6.966, 0.411, 13.114], [3.455, 10.267, 8.424], [7.215, 4.017, 11.666], [2.916, 9.716, 11.27], [6.698, 5.622, 6.229], [3.082, 10.198, 5.267], [0.283, 0.558, 10.291], [2.336, 0.606, 7.601], [7.651, 10.143, 11.817], [7.866, 4.524, 5.882], [0.806, 1.802, 12.624], [9.377, 0.523, 6.435], [7.292, 7.122, 5.874], [1.704, 3.716, 5.987], [3.676, 7.601, 5.134], [1.979, 0.696, 6.006], [1.543, 9.831, 12.143], [5.786, 6.79, 12.058], [3.804, 6.419, 7.313], [4.608, 0.813, 8.947], [2.891, 4.363, 11.68], [5.944, 2.009, 10.921], [8.884, 2.026, 5.983], [8.414, 7.812, 8.851], [9.402, 3.874, 7.892], [4.685, 5.792, 8.504], [0.396, 0.261, 5.858], [1.959, 3.78, 10.462], [1.958, 4.127, 12.991], [2.661, 4.949, 5.424], [9.754, 5.168, 8.797], [0.123, 4.007, 5.625], [9.76, 3.959, 12.736], [5.862, 3.19, 12.005], [3.137, 5.992, 11.633], [7.609, 7.284, 10.155], [7.172, 8.71, 6.306], [8.678, 4.673, 11.774], [3.808, 0.546, 11.455], [8.358, 9.813, 5.937], [4.127, 9.036, 5.812], [3.829, 6.07, 5.73], [2.122, 2.226, 5.43], [4.38, 7.012, 11.275], [5.18, 0.66, 10.526], [5.762, 9.239, 5.64], [9.618, 8.818, 9.253], [9.53, 1.722, 16.703], [5.73, 3.46, 15.451], [0.432, 1.649, 19.917], [3.809, 9.447, 22.332], [0.308, 5.566, 23.812], [2.056, 1.611, 23.435], [5.054, 7.164, 15.977], [7.305, 4.203, 22.342], [5.52, 5.982, 19.734], [2.058, 6.863, 23.44], [9.047, 5.614, 21.86], [7.309, 8.011, 23.867], [9.045, 0.363, 21.849], [0.307, 8.009, 23.862], [7.252, 6.999, 19.971], [0.307, 4.2, 22.337], [7.271, 9.8, 20.251], [5.57, 2.483, 19.114], [0.422, 8.055, 16.498], [5.56, 8.333, 22.051], [0.483, 3.116, 14.923], [2.056, 5.612, 21.856], [9.273, 7.47, 18.583], [7.723, 0.937, 16.974], [7.305, 2.758, 23.864], [7.307, 9.449, 22.332], [9.054, 3.087, 22.048], [9.028, 5.694, 19.677], [9.056, 8.333, 22.048], [0.306, 9.448, 22.333], [7.302, 0.316, 23.806], [7.958, 1.837, 18.984], [7.422, 8.55, 18.664], [0.221, 9.486, 20.14], [9.053, 1.612, 23.434], [5.555, 3.086, 22.05], [1.989, 0.384, 19.656], [5.558, 5.615, 21.858], [2.802, 5.406, 17.919], [3.94, 7.071, 20.012], [0.072, 3.45, 16.88], [7.109, 2.959, 16.829], [3.808, 0.313, 23.805], [2.059, 3.084, 22.045], [0.307, 2.756, 23.857], [9.306, 0.639, 19.838], [5.554, 0.364, 21.846], [3.808, 8.008, 23.862], [3.498, 1.393, 18.799], [2.057, 8.334, 22.048], [3.734, 4.417, 20.164], [5.559, 6.862, 23.445], [5.947, 7.449, 17.732], [3.674, 3.414, 18.25], [5.555, 1.609, 23.435], [7.316, 4.421, 20.188], [5.654, 4.711, 18.161], [0.299, 0.316, 23.805], [5.362, 0.543, 19.656], [0.498, 5.441, 16.419], [2.31, 5.972, 19.831], [6.095, 1.055, 15.587], [5.661, 5.459, 15.276], [1.69, 3.005, 17.776], [7.304, 5.566, 23.822], [9.056, 6.864, 23.444], [3.804, 2.756, 23.864], [3.807, 4.2, 22.339], [2.054, 0.361, 21.852], [5.85, 2.935, 13.58], [3.807, 5.566, 23.814], [6.237, 10.23, 18.028], [8.943, 6.809, 15.619], [1.449, 7.276, 13.527], [9.031, 9.91, 18.155], [0.178, 8.717, 18.228], [4.075, 3.022, 16.326], [0.068, 0.0, 15.17], [7.067, 3.474, 18.601], [1.681, 6.633, 16.946], [8.824, 4.37, 18.16], [3.798, 9.873, 20.234], [0.356, 5.054, 20.131], [8.057, 9.854, 15.642], [3.043, 7.195, 15.929], [5.594, 8.724, 14.866], [3.35, 0.527, 16.124], [6.62, 10.148, 14.635], [1.422, 7.383, 18.635], [1.38, 10.044, 17.971]]}, "structure_after_r2SCAN": {"cell_angstrom": [10.5, 10.5, 29.0], "elements": "O O Si O O O O Si O O O Si O O O Si O Si Si O O O O O O O Si O Si Si O O O Si O O Si O Si O Si O O O O Si O O Si O Si O O O O Si O O Si O O Si Si O O Si Si O Si Si O O O Hf O Hf O Hf Hf Hf Hf Hf O O O O O Hf O O O O O O O Hf O Hf O Hf O Hf O O Hf O Hf O Hf O O O Hf O O O O Hf O O O O O Hf O Hf Hf O O O Hf O Hf O O O O Hf O Hf O O O O Tl Tl O Ge O Tl Ge Ge O O O O O O Tl Ge O O", "tags": "011101100111100111110100110110010101000001100110000011000111101100001101111222121222221211121211222122211122121111222122121211211211111122222121111111111111111111", "positions_angstrom": [[8.967, 6.445, 8.176], [9.384, 10.384, 12.497], [0.501, 3.249, 13.331], [4.754, 6.877, 9.702], [9.405, 0.626, 8.062], [8.332, 6.126, 12.418], [9.317, 4.853, 10.307], [9.169, 3.607, 6.307], [5.308, 5.463, 5.349], [4.314, 3.754, 11.781], [7.705, 8.59, 12.417], [7.308, 7.207, 11.741], [3.632, 8.352, 11.799], [7.286, 8.563, 7.94], [1.901, 3.538, 7.589], [0.275, 0.419, 11.93], [8.206, 0.232, 10.377], [2.083, 4.382, 8.945], [9.506, 10.438, 9.492], [2.725, 9.518, 9.67], [4.008, 9.13, 7.429], [3.707, 4.63, 9.031], [6.119, 5.39, 7.781], [0.86, 5.498, 8.85], [6.088, 9.897, 10.941], [6.955, 0.443, 13.088], [3.455, 10.267, 8.424], [7.122, 4.087, 11.493], [2.899, 9.705, 11.27], [6.698, 5.622, 6.229], [3.082, 10.198, 5.267], [0.262, 0.563, 10.304], [2.336, 0.606, 7.601], [7.638, 10.129, 11.818], [7.866, 4.524, 5.882], [0.751, 1.784, 12.667], [9.377, 0.523, 6.435], [7.292, 7.122, 5.874], [1.704, 3.716, 5.987], [3.676, 7.601, 5.134], [1.979, 0.696, 6.006], [1.526, 9.829, 12.145], [5.754, 6.779, 12.051], [3.804, 6.419, 7.313], [4.608, 0.813, 8.947], [2.83, 4.331, 11.682], [5.925, 1.996, 10.945], [8.884, 2.026, 5.983], [8.414, 7.812, 8.851], [9.402, 3.874, 7.892], [4.685, 5.792, 8.504], [0.396, 0.261, 5.858], [1.938, 3.747, 10.439], [1.834, 4.15, 12.956], [2.661, 4.949, 5.424], [9.754, 5.168, 8.797], [0.123, 4.007, 5.625], [9.624, 3.871, 12.701], [5.838, 3.214, 11.984], [3.129, 5.949, 11.617], [7.614, 7.292, 10.163], [7.172, 8.71, 6.306], [8.605, 4.67, 11.735], [3.806, 0.521, 11.467], [8.358, 9.813, 5.937], [4.127, 9.036, 5.812], [3.829, 6.07, 5.73], [2.122, 2.226, 5.43], [4.352, 6.994, 11.267], [5.171, 0.649, 10.528], [5.762, 9.239, 5.64], [9.623, 8.815, 9.248], [9.48, 1.848, 16.743], [5.713, 3.607, 15.428], [0.359, 1.811, 19.918], [3.738, 9.634, 22.334], [0.237, 5.753, 23.814], [1.986, 1.798, 23.437], [4.983, 7.301, 15.988], [7.234, 4.39, 22.344], [5.441, 6.145, 19.728], [1.987, 7.05, 23.442], [8.977, 5.8, 21.862], [7.239, 8.198, 23.868], [8.974, 0.55, 21.85], [0.236, 8.196, 23.864], [7.174, 7.163, 19.982], [0.236, 4.387, 22.339], [7.2, 9.97, 20.254], [5.503, 2.646, 19.097], [0.347, 8.179, 16.501], [5.489, 8.52, 22.053], [0.384, 3.205, 14.918], [1.985, 5.799, 21.858], [9.201, 7.62, 18.599], [7.664, 1.08, 16.976], [7.234, 2.945, 23.866], [7.236, 9.636, 22.334], [8.983, 3.274, 22.05], [8.954, 5.85, 19.679], [8.985, 8.52, 22.05], [0.235, 9.635, 22.335], [7.231, 0.503, 23.808], [7.885, 1.996, 19.0], [7.338, 8.704, 18.68], [0.162, 9.655, 20.149], [8.982, 1.799, 23.436], [5.484, 3.273, 22.052], [1.922, 0.558, 19.645], [5.488, 5.802, 21.86], [2.751, 5.569, 17.908], [3.865, 7.229, 20.024], [0.015, 3.587, 16.875], [7.066, 3.111, 16.818], [3.738, 0.5, 23.807], [1.988, 3.27, 22.047], [0.236, 2.943, 23.859], [9.238, 0.798, 19.838], [5.483, 0.55, 21.848], [3.737, 8.195, 23.864], [3.435, 1.559, 18.797], [1.986, 8.52, 22.05], [3.668, 4.584, 20.149], [5.488, 7.049, 23.446], [5.85, 7.611, 17.746], [3.624, 3.576, 18.22], [5.484, 1.796, 23.437], [7.247, 4.584, 20.185], [5.605, 4.875, 18.148], [0.228, 0.502, 23.807], [5.299, 0.716, 19.659], [0.454, 5.571, 16.38], [2.241, 6.133, 19.826], [6.076, 1.187, 15.553], [5.589, 5.599, 15.291], [1.637, 3.164, 17.762], [7.233, 5.753, 23.824], [8.985, 7.05, 23.446], [3.733, 2.942, 23.866], [3.736, 4.387, 22.341], [1.983, 0.548, 21.854], [5.97, 3.07, 13.569], [3.736, 5.752, 23.816], [6.165, 10.398, 18.035], [8.845, 6.901, 15.714], [1.412, 7.27, 13.47], [8.959, 10.046, 18.168], [0.109, 8.864, 18.226], [4.062, 3.153, 16.308], [0.064, 0.114, 15.228], [7.007, 3.634, 18.593], [1.618, 6.777, 16.935], [8.777, 4.525, 18.16], [3.726, 10.053, 20.235], [0.283, 5.224, 20.138], [8.006, 9.963, 15.677], [2.976, 7.339, 15.913], [5.535, 8.858, 14.886], [3.404, 0.627, 16.144], [6.598, 10.251, 14.636], [1.354, 7.537, 18.629], [1.292, 10.205, 17.965]]}, "run_times": ["melt and quench of 2 cells with the learned potential PET-MAD, 64 runs (162 atoms): 2,270 to 5,699 s each on 4 vCPUs (AMD EPYC, Intel Xeon).", "r²SCAN relaxation, 128 runs (162 atoms): 89 to 699 s each on 16 vCPUs (AMD EPYC, Intel Xeon).", "HSE06 single point, 4 runs (162 atoms): 408 to 1,136 s each on 16 vCPUs (AMD EPYC, Intel Xeon)."]}